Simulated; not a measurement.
{"step": "HCO* → CO* + H*", "face": "tetragonal WSi₂(112)", "about": "Part of a network of reactions for the thermal atomic layer deposition of WSi2 on itself. The slab was cut from the crystal at rev-vdW-DF2's lattice (a = 3.226, c = 7.858 Å), and is 8.4 Å thick, with its lowest 57% of atoms held and Si outermost. In rev-vdW-DF2 it had the lowest surface energy of 19 endings of 9 low-index faces that aren't polar, each in its smallest cell, at chemical potentials midway between those of the film's equilibria with its two neighbouring solids. In rev-vdW-DF2's tests of this slab with Cl, CO and an adatom, a finer k-mesh than the energies' moved an energy of adsorption by up to 0.005 eV (0.3%), a wider cell (where the site was the same) by 0.04 eV (2.4%), and more held layers by 0.09 eV (5.5%), where the percentages are of those energies' mean size. Its outer atoms shift off their symmetric places, in patterns that lie within 0.02 eV a cell of one another. The film is taken to be this form of the crystal, though it may grow in another, or be amorphous.", "method": "Plane-wave PAW DFT in our DFT code. rev-vdW-DF2 made the structures and vibrations, from starts that learned potentials proposed, and r²SCAN+rVV10, optB88-vdW and RPBE are single points on those structures. optB88-vdW is close kin to rev-vdW-DF2, so their agreement shows little, and RPBE has no dispersion, so it binds large fragments too weakly. A star marks what is adsorbed. Each fragment is alone in its cell on a clean face, where a film that grows is crowded and rough. Energies are electronic, with no zero-point energy unless they say so. The slab is W24Si60, with its lowest 48 atoms held, in a cell of 1.24 nm² by 25 Å, with a dipole correction. Its k-mesh is 2×2 shifted for structures and 3×3 for energies, which are extrapolated from a Gaussian smearing of 0.2 eV. Each energy had a search for lower electronic states. rev-vdW-DF2's also tested for a magnet, and the other methods have spin only where it found one. Wavenumbers are with the slab held still, so by the reduced mass the stretch of a bond to one of its atoms is too low, by up to about half where that atom is much the lighter. Reactants and products are each at their lowest found, and apart, from runs that aren't among those timed here. Atoms count as bonded within 1.22 times the sum of their covalent radii plus 0.1 Å, and hollows of different stacking aren't told apart.", "search": "The learned potential PET-MAD began 18 scans and 40 guesses with the bonds half made, and refined the lowest, which it also tried at 24 other places. Another learned potential climbed from 32 copies of the lowest tops. DFT tried 3 of the lowest paths, and a lower one may exist. Moves between sites and conformers are taken to be faster than the step. One calculator jumped between all these structures, which is the likely cause of any warning on its trajectory's energy.", "known_errors": ["Against 15 barriers of small molecules on Ru, Rh, Ir and NiAl, derived from measurements (three are those of functionals that match molecular beams, one of them RPBE), the mean absolute error was 0.41 eV (46% of the mean size) in rev-vdW-DF2, 0.50 (55%) in r²SCAN+rVV10, 0.35 (39%) in optB88-vdW and 0.16 (18%) in RPBE. On average rev-vdW-DF2 put the 7 from the gas 0.56 eV (77%) too low, the 5 splittings on the surface 0.29 eV (31%) too low and the 3 recombinations 0.28 eV (22%) too high. In rev-vdW-DF2, 29 differences between them of over 0.2 eV (0.87 on average) were 58% off, and 86% had the right sign. So rev-vdW-DF2 missed our pass mark (0.2 eV and 25%, with differences under 50% off and 85% right in sign). RPBE met it. Trends between faces are barely tested. No measured case had a halogen, a precursor or a large ligand, or was on Mo or a silicide.", "A random 162 steps were searched again on PET-MAD alone, about three times as hard and from another seed. In rev-vdW-DF2 its top was over 0.1 eV lower (about 14% of a typical barrier) in 24, and that much higher in 11. Only 10 of the lower ones were converged saddles that lead to the products, and those were at most 0.5 eV lower.", "As a test of the program alone, VASP made r²SCAN+rVV10 single points on the same structures for 1099 steps of smaller fragments without spin. Its barriers differed from our DFT code's by a mean 0.004 eV (0.6% of their mean size), and by at most 0.03."], "outcome": "The top is a saddle that was converged on DFT's forces, with a negative curvature along its mode. DFT relaxations from its two sides gave the structures before and after it. Those could stop at 0.05 eV/Å, so either may be a shelf and no true minimum.", "top_above_the_reactants_eV": {"rev-vdW-DF2": 1.2, "r²SCAN+rVV10": 1.29, "optB88-vdW": 1.22, "RPBE": 0.88, "range": "0.41 eV, 36% of their mean size (0.09 eV without RPBE)"}, "reaction_energy_eV": {"rev-vdW-DF2": 0.12, "r²SCAN+rVV10": 0.2, "optB88-vdW": 0.11, "RPBE": -0.09, "range": "0.29 eV, 223% of their mean size (0.09 eV without RPBE)", "signs": "differ, but only by RPBE's"}, "rates": {"about": "By transition-state theory, at kT/h over the highest in free energy of the top and the two sides, with no tunnelling, diffusion or count of equivalent paths. Where two fragments meet, a constant is per site, and is to be multiplied by both coverages. The adsorbate's atoms vibrate harmonically on a rigid slab, with imaginary modes and those under 50 cm⁻¹ raised to that, which understates the entropy of what is loosely bound.", "°C": [200, 300, 400], "forward": {"rev-vdW-DF2_zero_point_change_to_the_top_eV": -0.18, "rev-vdW-DF2_prefactor_over_the_top_at_300_°C_per_s": "1.6e+14", "log10_rate_constant_per_s": {"rev-vdW-DF2": [3.2, 5.2, 6.7], "r²SCAN+rVV10": [2.2, 4.4, 6.0], "optB88-vdW": [3.0, 5.0, 6.5], "RPBE": [6.6, 8.0, 9.1], "range": [4.4, 3.6, 3.1], "range_without_RPBE": [1.0, 0.8, 0.7]}}, "backward": {"rev-vdW-DF2_zero_point_change_to_the_top_eV": -0.08, "rev-vdW-DF2_prefactor_over_the_top_at_300_°C_per_s": "1.2e+13", "log10_rate_constant_per_s": {"rev-vdW-DF2": [2.4, 4.3, 5.7], "r²SCAN+rVV10": [2.3, 4.2, 5.6], "optB88-vdW": [2.0, 4.0, 5.4], "RPBE": [3.6, 5.3, 6.5], "range": [1.6, 1.3, 1.1], "range_without_RPBE": [0.4, 0.3, 0.3]}}}, "in_rev-vdW-DF2": {"apart": {"HCO*": "C to 2 Si; O to 1 Si", "CO*": "C to 1 W", "H*": "H to 1 Si"}, "along_the_path": {"before": {"eV_against_the_top_on_the_structures_mesh": -0.18, "parting_C1–H2_Å": 1.14, "bonded": "C to 1 Si"}, "top": {"eV_against_the_top_on_the_structures_mesh": 0.0, "parting_C1–H2_Å": 1.46, "bonded": "C to 1 Si; H to 1 Si"}, "after": {"eV_against_the_top_on_the_structures_mesh": -0.41, "parting_C1–H2_Å": 2.93, "bonded": "C to 1 Si; H to 1 Si"}}, "at_the_top": {"bonds_to_the_slab_Å": {"C1–Si(s)": [2.0], "H2–Si(s)": [1.72]}, "own_bonds_Å": {"C1–O3": 1.17}, "bader_charge_e": -0.73, "bader_charges_e": {"C1": 0.6, "H2": -0.25, "O3": -1.08}, "work_function_eV": {"clean": 4.63, "with_it": 4.77}, "largest_move_of_a_slab_atom_Å": 0.19, "wavenumbers_cm-1": "563i 41 130 265 304 495 688 1289 1854", "structure_Å": "C1 0.00 0.00 1.64; H2 -0.19 1.44 1.52; O3 -0.02 -0.51 2.70; Si(s) 0.27 -0.21 -0.33; Si(s) -0.30 2.26 0.01"}}, "run_times": ["a search for a fragment's poses with the learned potential PET-MAD (87 atoms): 190 s on 16 vCPUs (AMD EPYC).", "a search for a step's saddles with the learned potential PET-MAD (87 atoms): 694 s on 16 vCPUs (AMD EPYC).", "rev-vdW-DF2 search for a saddle and its ends in our DFT code, with the learned potential PET-MAD choosing the steps (87 atoms): 1,013 s on 16 vCPUs (AMD EPYC).", "rev-vdW-DF2 relaxation of a slab in our DFT code (84 atoms): 26 s on 16 vCPUs (AMD EPYC).", "rev-vdW-DF2 single point on a slab in our DFT code, with a search for lower electronic states, 3 runs (84 to 87 atoms): 16 to 322 s each on 16 vCPUs (AMD EPYC).", "r²SCAN+rVV10 single point on a slab in our DFT code, with a search for lower electronic states, 2 runs (84 to 87 atoms): 82 to 158 s each on 16 vCPUs (AMD EPYC).", "optB88-vdW single point on a slab in our DFT code, with a search for lower electronic states, 2 runs (84 to 87 atoms): 29 to 60 s each on 16 vCPUs (AMD EPYC).", "RPBE single point on a slab in our DFT code, with a search for lower electronic states, 2 runs (84 to 87 atoms): 19 to 39 s each on 16 vCPUs (AMD EPYC).", "searches for saddles and their ends with a learned potential, and not DFT (87 atoms): 20 s on one shared H100.", "rev-vdW-DF2 force constants of an adsorbate by finite differences in our DFT code (87 atoms): 306 s on 16 vCPUs (AMD EPYC)."]}